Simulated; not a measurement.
{"formula": "CaLa2MoO6", "space_group": "P2_1/c", "property": "altermagnetism and spin splitting", "method": {"name": "r²SCAN+U (U = 2.7 eV on Mo)", "program": "dft", "known_error": "Its classing of a given order agreed with a second analysis for all 137 antiferromagnets in our tests, so it is as sure as the calculated order and structure."}, "notes": ["These values belong to the calculated collinear order, which may well not be the real one, and another order would have others.", "The remaining notes are on the crystal's structure and ground state.", "The gap in r²SCAN+U may be too narrow, but a U on Mo or W can also open a gap in a crystal that is really a metal.", "r²SCAN+U can choose the wrong magnetic order, or give one to a crystal that really has none."], "structure": {"cell": {"a": 5.756, "b": 5.966, "c": 10.032, "beta": 125.34}, "sites": [["Ca", "2a", 0, 0, 0], ["La", "4e", 0.2649, 0.0548, 0.7468], ["Mo", "2d", 0.5, 0, 0.5], ["O", "4e", 0.1531, 0.044, 0.2675], ["O", "4e", 0.2628, 0.6866, 0.0585], ["O", "4e", 0.386, 0.2179, 0.0636]], "relaxed_in": "r²SCAN+U (U = 2.7 eV on Mo)", "starting_structure": "a calculated one from the Alexandria database"}, "values": {"is_altermagnet": false, "largest_spin_moment_within_a_sphere_μB": 1.1, "best_other_order_less_best_altermagnet_meV_per_magnetic_atom": -1.5}, "ground_state": {"method": "r²SCAN+U", "program": "dft", "energy_above_hull_meV_per_atom": 1, "magnetic_order": "antiferromagnetic"}, "notes_on_the_results": {"notes": ["In the calculated order, spins are parallel out to 5.76 Å, and opposed in half of the Mo–Mo pairs at 5.81 Å and in half at 5.84 Å. The real crystal's pattern can be another.", "It isn't an altermagnet, since a translation takes one spin's atoms to the other's, which makes the two spins' bands the same at every k-point. Of the orders that were searched, the best altermagnet lies 1.5 meV per Mo higher. That compares the best order of each sort on the structure and k-points of the search's rougher runs, and so leaves out what each gains by relaxing."]}}